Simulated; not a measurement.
{"formula": "NaAuThSe3", "space_group": "Cmcm", "property": "electric field gradients and quadrupole couplings", "method": {"name": "r²SCAN+rVV10", "program": "dft", "known_error": "These runs use's own PAW data, which differ from the ground state's."}, "notes": ["The gradients are for atoms at rest. Vzz is the tensor's principal value of largest size. A coupling is the size of eQVzz/h, for the isotope's tabulated quadrupole moment Q (Stone, IAEA, INDC(NDS)-0833, 2021). A site's number counts its element's sites in the structure's order.", "Spin–orbit coupling is left out, which can move the gradients at and beside Au and Th. In our tests it moved some heavy elements' by next to nothing, and Bi's in Bi₂Se₃ by over half.", "We haven't compared a gradient at Th with measurement, so the known error doesn't cover it.", "The remaining notes are on the crystal's structure and ground state.", "The gap in r²SCAN+rVV10 is typically 20 to 30% too narrow, by our tests."], "values": {"sites": {"Na": {"Vzz_1e21_V_per_m2": -0.24, "asymmetry": 0.43, "isotope": "23Na", "quadrupole_coupling_size_MHz": 0.613, "highest_NQR_line_MHz": 0.316}, "Au": {"Vzz_1e21_V_per_m2": -9.31, "asymmetry": 0.63, "Vzz_axis": "along c", "isotope": "197Au", "quadrupole_coupling_size_MHz": 123, "highest_NQR_line_MHz": 65.5}, "Th": {"Vzz_1e21_V_per_m2": 12.1, "asymmetry": 0.66, "isotope": "229Th", "quadrupole_coupling_size_MHz": 911, "highest_NQR_line_MHz": 255}, "Se1": {"Vzz_1e21_V_per_m2": -14.2, "asymmetry": 0.68}, "Se2": {"Vzz_1e21_V_per_m2": 21.3, "asymmetry": 0.02}}}, "structure": {"cell": {"a": 4.172, "b": 13.614, "c": 10.846}, "sites": [["Na", "4c", 0, 0.2398, 0.25], ["Au", "4c", 0, 0.5312, 0.25], ["Th", "4a", 0, 0, 0], ["Se", "4c", 0, 0.9085, 0.25], ["Se", "8f", 0, 0.3563, 0.5588]], "relaxed_in": "r²SCAN+rVV10", "starting_structure": "a calculated one from the Open Quantum Materials Database"}, "ground_state": {"method": "r²SCAN+rVV10", "program": "dft", "energy_above_hull_meV_per_atom": 64, "magnetic_order": "none"}, "notes_on_the_results": {"notes": ["By Löwdin's projections in the DFT code, Au's d orbitals hold 9.69 electrons, and dxy + dx²−y² − (dxz + dyz)/2 − dz² is +0.06, with z along the axis of Vzz. These counts move charge from anions to cations, so they compare only between sites with like neighbours, and to about 0.03 electron. A positive imbalance makes Vzz more positive, but uneven p orbitals, which aren't counted, often outweigh it.", "The gradient at Au is less sure than the known error says. Those of linear gold(I) were 11 to 38% too small, and those of square-planar gold(III) up to 1.9 mm/s off, most of all where the measured one is near zero."]}, "run_times": {"this_property": ["r²SCAN+rVV10 single point with electric field gradients (12 atoms, 144 k-points): 49 s on 4 vCPUs (Intel Xeon).", "r²SCAN+rVV10 single point (12 atoms, 144 k-points): 63 s on 4 vCPUs (Intel Xeon).", "Together these used 7.5 vCPU-minutes."]}}